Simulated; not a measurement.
{"formula": "Zr9TiIn2", "space_group": "P4/mmm", "property": "Bader charges", "method": {"name": "r²SCAN, with Bader's analysis of the density", "program": "our DFT code", "known_error": "In our tests on over 100 crystals, our DFT code's and VASP's mean charges of an element differed by 0.01 e in the median, and by about 0.3 e at most, in perchlorates, where our DFT code's match a calculation with all the electrons."}, "notes": ["Sites are numbered by element in the order of the structure's list, and are given only where an element's atoms differ by 0.05 e or more.", "A Bader charge is not an oxidation state: in a salt it's usually smaller, and in an alloy it also counts how the atoms share the space.", "Our own script averages the atoms' charges, and gives any maximum of the density on a bond between two like atoms of a non-metal or metalloid to those atoms.", "Electrons between the atoms, as in an electride, count as an atom's unless the density has a maximum there."], "structure": {"cell": {"a": 4.46, "c": 13.414}, "sites": [["Zr", "1a", 0, 0, 0], ["Zr", "2e", 0, 0.5, 0.5], ["Zr", "2g", 0, 0, 0.3355], ["Zr", "4i", 0, 0.5, 0.1629], ["Ti", "1c", 0.5, 0.5, 0], ["In", "2h", 0.5, 0.5, 0.3323]], "relaxed_in": "r²SCAN", "starting_structure": "a calculated one from the Alexandria database"}, "values": {"mean_charges_e": {"Zr": 0.31, "Ti": 0.25, "In": -1.5}, "charges_of_unlike_sites_e": {"Zr1": 0.26, "Zr2": 0.5, "Zr3": 0.46, "Zr4": 0.15}, "mean_basin_volumes_Å3": {"Zr": 21.2, "Ti": 17.8, "In": 28.9}}, "ground_state": {"method": "r²SCAN", "program": "our DFT code", "energy_above_hull_meV_per_atom": 31, "magnetic_order": "none"}, "run_times": {"this_property": ["Our DFT code, r²SCAN single point with Bader charges (12 atoms, 324 k-points): 32 s on 4 vCPUs (AMD EPYC)."]}}